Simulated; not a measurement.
{"formula": "LiErS2", "space_group": "R-3m", "property": "Seebeck coefficient against doping and temperature", "of": {"carriers": "holes"}, "method": {"name": "Boltzmann equation at a constant relaxation time, on HSE06's bands without spin–orbit coupling, as our own script fitted them to its levels and r²SCAN's", "program": "Our DFT code and BoltzTraP2 26.3.1", "known_error": "In our only tests with gaps over 1 eV in r²SCAN, on three oxides and TiCoSb, whose gaps reach 2.2 eV, it fell short of all 14 measured coefficients, typically by a third. Those tests were with spin–orbit coupling."}, "notes": ["BoltzTraP2 interpolated the bands from 310 k-points that symmetry leaves distinct, and misses further points near the edges by about 1 meV.", "Each mass is that of one parabolic band with as many holes and the same conductivity or Seebeck coefficient.", "The values without an axis are for grains of all orientations side by side.", "While one sign of carrier conducts, the coefficient depends on how the relaxation time changes with energy, and not on its length. The second set of values has scattering in proportion to the density of states, which in doped crystals missed measurements by more, nearly always falling short, and sometimes had the wrong sign.", "Doping only moves the Fermi level in the static crystal's bands, which is crude at 10²¹ per cm³. Phonon drag and polarons are left out, and whether the crystal can be so doped or so heated isn't calculated.", "The remaining notes are on the crystal's structure and ground state.", "Er is calculated as trivalent, with its 4f electrons held in the core, so their moment and levels are left out. Its PAW file is pslibrary's, regenerated with an added f projector that was set by agreement with VASP.", "The gap in r²SCAN is usually too narrow, but the 4f levels that are left out, above all Pr's and Tb's, can really lie inside a wide gap, and make the real one narrower still."], "caution": "Some of these results are doubtful; see the notes after them.", "structure": {"cell": {"a": 3.865, "c": 18.463}, "sites": [["Li", "3a", 0, 0, 0], ["Er", "3b", 0, 0, 0.5], ["S", "6c", 0, 0, 0.2493]], "relaxed_in": "r²SCAN", "starting_structure": "a calculated one from the Materials Project"}, "values": {"net_doping_per_cm3": [1e+18, 1e+19, 1e+20, 1e+21], "seebeck_coefficient_microvolt_per_K": {"300 K": [577, 378, 181, 60], "600 K": [657, 459, 264, 111], "900 K": [717, 519, 323, 152]}, "seebeck_coefficient_with_scattering_by_density_of_states_microvolt_per_K": {"300 K": [566, 368, 167, 19], "600 K": [615, 417, 218, 53], "900 K": [657, 458, 261, 89]}, "seebeck_coefficient_by_axis_microvolt_per_K": {"a": {"300 K": [605, 407, 211, 82], "600 K": [704, 506, 310, 139], "900 K": [762, 563, 366, 179]}, "c": {"300 K": [565, 366, 167, 31], "600 K": [625, 427, 230, 69], "900 K": [672, 474, 277, 106]}}, "conductivity_over_relaxation_time_1e18_per_ohm_m_s": {"300 K": [0.031, 0.31, 3.1, 28], "600 K": [0.03, 0.3, 3.0, 27], "900 K": [0.028, 0.28, 2.8, 26]}, "conductivity_over_relaxation_time_by_axis_1e18_per_ohm_m_s": {"a": {"300 K": [0.014, 0.14, 1.5, 24], "600 K": [0.018, 0.18, 1.9, 25], "900 K": [0.021, 0.21, 2.2, 25]}, "c": {"300 K": [0.066, 0.66, 6.4, 35], "600 K": [0.054, 0.54, 5.1, 32], "900 K": [0.042, 0.42, 4.1, 29]}}, "fermi_level_below_the_valence_band_top_eV": {"300 K": [-0.12, -0.06, 0.01, 0.18], "600 K": [-0.28, -0.16, -0.03, 0.16], "900 K": [-0.47, -0.29, -0.1, 0.14]}, "conductivity_mass_in_electron_masses": {"300 K": [0.9, 0.9, 0.9, 1.0], "600 K": [0.94, 0.94, 0.95, 1.0], "900 K": [0.99, 0.99, 1.0, 1.1]}, "seebeck_mass_in_electron_masses": {"300 K": [1.9, 1.9, 1.7, 2.0], "600 K": [1.8, 1.8, 1.8, 2.1], "900 K": [1.9, 1.9, 1.9, 2.1]}, "highest_power_factor_over_relaxation_time_1e10_W_per_m_K2_s": {"300 K": 10, "600 K": 34, "900 K": 61}, "doping_at_that_power_factor_per_cm3": {"300 K": 1e+20, "600 K": 1e+21, "900 K": 1e+21}, "seebeck_coefficient_at_that_power_factor_microvolt_per_K": {"300 K": 168, "600 K": 111, "900 K": 152}, "gap_of_these_bands_eV": 2.92}, "ground_state": {"method": "r²SCAN", "program": "our DFT code", "energy_above_hull_meV_per_atom": 0, "magnetic_order_without_4f_moments": "none"}, "notes_on_the_results": {"notes": ["The bands are r²SCAN's, corrected by a fit to HSE06's own levels at 58 k-points. Near the edges the fit misses a point that is left out of it by about 1 meV, on average.", "The bands have a gap of 2.92 eV, against a gap of 2.40 eV in r²SCAN. The 4f electrons of Er are held in the core. That leaves out their moments, which would scatter the carriers, and their levels, which may lie in the gap and trap them.", "Within 0.3 eV of their top, the valence bands have maxima at Γ (one valley) and at Γ (one valley, shared by 2 bands, 0.12 eV lower).", "These bands leave out spin–orbit coupling, which our DFT code can't give with the PAW files that we made to hold 4f in the core. It would change the coefficient wherever it splits or moves a band's edge. In VASP's r²SCAN, the bands have a gap of 2.40 eV with it, and a gap of 2.42 eV without.", "The highest power factor is sought among the dopings of 10¹⁷ to 10²¹ per cm³ that give the coefficient the carriers' own sign, and leave the Fermi level within 0.5 eV of the gap. At 600 and 900 K it is still rising at one of those limits.", "The remaining notes are on the crystal's structure and ground state.", "Only estimates put some other structures of this formula higher, so one may still be lower. They rest partly on a stored DFT result in VASP's r²SCAN, shifted by a fit to the scale of our DFT code's r²SCAN, and partly on a structure that a learned potential relaxed, and DFT didn't."]}, "run_times": {"this_property": ["Our DFT code, r²SCAN single point with band energies, 5 runs (4 atoms, 108 k-points): from 3 s (bands at 10 k-points) to 5 s (bands at 140 k-points) on 4 vCPUs (AMD EPYC), summing to 21 s.", "Gaussian-process model of a hybrid's correction to the bands, 3 runs: 1 s each on 4 vCPUs (AMD EPYC), summing to 3 s.", "Our DFT code, HSE06 single point with band energies, 2 runs (4 atoms, 64 k-points, light settings): 53 s (bands at 20 k-points) and 72 s (bands at 28 k-points) on 16 vCPUs (AMD EPYC).", "BoltzTraP2, band interpolation and Boltzmann transport (4 atoms, 4 bands, 310 irreducible k-points): 6 s on 4 vCPUs (AMD EPYC).", "BoltzTraP2, band interpolation and search for valleys (4 atoms, 4 bands, 310 irreducible k-points): 4 s on 4 vCPUs (AMD EPYC).", "Together these used 36 vCPU-minutes."]}}